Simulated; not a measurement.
{"formula": "MgSnP2", "space_group": "I-42d", "property": "point defect", "of": {"defect": "interstitial P"}, "method": {"name": "HSE06 supercell at one k-point, with the atoms held where r²SCAN left them after a search in PBEsol, and corrected for its size", "program": "VASP 6.6.1, with our DFT code for the band gap and the permittivities, and pydefect 0.10.1 for the correction", "known_error": "This sort of defect wasn't checked systematically, but donors' levels deeper than 0.1 eV were 0.3 eV from measured ones on average, and anion vacancies' 0.5 eV."}, "notes": ["Charges from +3 to −3 were calculated, in a supercell of 48 atoms whose images lie 11.0 Å apart. There, at one mean-value k-point, away from Γ, VASP relaxed 24 defect structures with PBEsol, and then, with r²SCAN, the best at each charge that the defect held. A relaxation stops, often at its first step in the second functional, once it is predicted to gain under 4 meV more in the first or 8 meV in the second, and that gain is counted. One that runs out of steps may have up to 50 meV left. The size correction (after Kumagai and Oba) uses a static permittivity of 10.4 to 11.1 by axis.", "VASP then ran HSE06 on six of the defect's structures and on the perfect cell, with the atoms held. Those are the states that were stable in r²SCAN or might become so, and the hybrid hasn't tested any other charge. The valence-band top is the perfect cell's highest level, moved by r²SCAN's step from its k-point to the true top, and the gap of 2.1 eV is HSE06's by our DFT code. These values leave out spin–orbit coupling, which hardly changes the ground state's gap.", "Each charge's spin was chosen at a k-point that splits degenerate levels, and in PBEsol unless another came close there, so a higher one may be the true one. Only its likeliest places were calculated, so a lower one may have been missed. Only the nearest neighbours are listed, so longer bonds may be left out.", "The remaining notes are on the crystal's structure and ground state.", "The gap in r²SCAN is typically 20 to 30% too narrow, by our tests."], "caution": "Some of these results are doubtful; see the notes after them.", "structure": {"cell": {"a": 5.901, "c": 11.496}, "sites": [["Mg", "4a", 0, 0, 0], ["Sn", "4b", 0, 0, 0.5], ["P", "8d", 0.2537, 0.25, 0.125]], "relaxed_in": "r²SCAN", "starting_structure": "a calculated one from the Materials Project"}, "values": {"host_band_gap_eV": 2.09, "stable_charges": [3, 1, 0, -1], "further_charges_may_be_stable": true, "transition_levels": [{"charges": "+3/+1", "above_valence_band_eV": 0.25, "below_conduction_band_eV": 1.84}, {"charges": "+1/0", "above_valence_band_eV": 0.88, "below_conduction_band_eV": 1.22}, {"charges": "0/-1", "above_valence_band_eV": 1.34, "below_conduction_band_eV": 0.75}]}, "ground_state": {"method": "r²SCAN", "program": "our DFT code", "energy_above_hull_meV_per_atom": 0, "magnetic_order": "none"}, "notes_on_the_results": {"notes": ["As the Fermi level rises through the gap, the defect's charge goes from +3 to +1, then 0, then −1. (+3/+1) lies 0.25 eV above the valence-band top and 1.84 eV below the conduction-band bottom. It takes more than one electron at once (negative U), and there the charge +2 lies 0.19 eV higher. (+1/0) lies 0.88 eV above the valence-band top and 1.22 eV below the conduction-band bottom. (0/−1) lies 1.34 eV above the valence-band top and 0.75 eV below the conduction-band bottom.", "Counting from the valence-band top, the study from r²SCAN's energies, in the same gap, has (+3/+1) at 0.17 eV; (+1/0) at 0.74 eV; (0/−1) at 1.34 eV.", "At a charge of −1, it has 1 P at 2.18 Å, 1 Sn at 2.42 Å and 2 Mg at 2.55 to 2.61 Å, and one P atom has moved 1.2 Å away from it. At a charge of 0, with one unpaired electron and 76% of the atoms' spin on two P, it has 1 P at 2.10 Å and 1 Sn at 2.47 Å, and one P atom has moved 1.1 Å away from it. At a charge of +1, it has 2 P at 2.18 to 2.24 Å and 1 Mg at 2.40 Å, and one Mg atom has moved 1.1 Å away from it. At a charge of +3, it has 2 P at 2.21 to 2.25 Å, 1 Sn at 2.59 Å and 1 Mg at 2.60 Å, and one P atom has moved 1.4 Å away from it.", "That near the valence-band top, and at so high a charge, (+3/+1) may not lie in the gap at all, given the error of the correction for the cell's size. The search stops at a charge of +3, though the defect has more electrons to lose. So a level may be missing where the Fermi level is low."]}, "run_times": {"this_property": ["Our DFT code, r²SCAN single point (8 atoms, 75 k-points): 9 s on 4 vCPUs (Intel Xeon Platinum 8488C).", "Our DFT code, HSE06 single point with band energies (8 atoms, 75 k-points, bands at 3 k-points): 26 s on 16 vCPUs (AMD EPYC).", "Our DFT code, r²SCAN single point with band energies (8 atoms, 5×5×5 k-mesh, bands at 4 k-points): 4 s on 4 vCPUs (AMD EPYC 9R45).", "Our DFT code, r²SCAN DFPT Γ-point phonons, permittivity and Born charges with their ground state (8 atoms, 75 k-points, 7×7×7 k-mesh for the density and further k-points of its own for the field's response): 73 s on 4 vCPUs (Intel Xeon 6975P-C).", "pydefect, finite-size charge corrections, 37 runs: 2 to 3 s each on 4 vCPUs (Intel Xeon), summing to 76 s.", "Its runs, timed or not, include those on the perfect crystal, and the semilocal search for the defect's structures."]}}